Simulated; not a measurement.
{"formula": "C15H14Cl2FNO3", "space_group": "P-1", "property": "effective masses", "method": {"name": "r²SCAN+rVV10 without spin–orbit coupling or phonons, as the bare bands' conductivity masses, averaged over each edge's carriers at 300 K", "program": "The DFT code and BoltzTraP2 26.3.1"}, "notes": ["A carrier's mass is the harmonic mean over directions.", "The distance to the next band is the least at one k-point, among the states within 0.1 eV of the edge.", "A density-of-states mass gives the effective density of states at 300 K, and can lie under the conductivity mass where a band isn't parabolic.", "Values are capped at 50 mₑ. A heavier mass is only rough, and the interpolation's noise can make it far too light.", "Coordinates of k are in the reciprocal axes of the conventional cell.", "The remaining notes are on the crystal's structure and ground state.", "In a crystal of molecules, the gap in r²SCAN+rVV10 was typically 35 to 45% narrower than by G₀W₀ in our tests."], "structure": {"cell": {"a": 8.572, "b": 9.806, "c": 9.722, "alpha": 112.24, "beta": 97.8, "gamma": 95.61}, "sites": [["C", "2i", 0.0503, 0.0868, 0.2003], ["C", "2i", 0.0794, 0.4584, 0.7784], ["C", "2i", 0.1095, 0.6124, 0.8409], ["C", "2i", 0.1182, 0.3766, 0.6394], ["C", "2i", 0.1224, 0.9603, 0.8488], ["C", "2i", 0.1848, 0.4511, 0.5599], ["C", "2i", 0.1771, 0.6889, 0.763], ["C", "2i", 0.183, 0.1131, 0.9046], ["C", "2i", 0.2137, 0.6062, 0.6231], ["C", "2i", 0.23, 0.8552, 0.8386], ["C", "2i", 0.2999, 0.018, 0.2583], ["C", "2i", 0.2965, 0.4421, 0.1081], ["C", "2i", 0.3651, 0.8781, 0.248], ["C", "2i", 0.3881, 0.3322, 0.0133], ["C", "2i", 0.4534, 0.4191, 0.1784], ["H", "2i", 0.0791, 0.6727, 0.9499], ["H", "2i", 0.1006, 0.1893, 0.9019], ["H", "2i", 0.1921, 0.3976, 0.1381], ["H", "2i", 0.2123, 0.3884, 0.4502], ["H", "2i", 0.2889, 0.5432, 0.0889], ["H", "2i", 0.3054, 0.824, 0.3107], ["H", "2i", 0.3224, 0.1019, 0.3743], ["H", "2i", 0.3482, 0.7994, 0.1302], ["H", "2i", 0.3502, 0.0681, 0.188], ["H", "2i", 0.4135, 0.1068, 0.9682], ["H", "2i", 0.447, 0.3614, 0.9338], ["H", "2i", 0.4482, 0.358, 0.2503], ["H", "2i", 0.4423, 0.4963, 0.7905], ["H", "2i", 0.4929, 0.9059, 0.2948], ["O", "2i", 0.1209, 0.2121, 0.2314], ["O", "2i", 0.1287, 0.976, 0.2066], ["O", "2i", 0.3757, 0.8955, 0.8884], ["N", "2i", 0.3327, 0.1751, 0.9611], ["Cl", "2i", 0.0855, 0.1842, 0.5709], ["Cl", "2i", 0.3012, 0.6965, 0.5228], ["F", "2i", 0.0098, 0.3856, 0.8522]], "relaxed_in": "r²SCAN+rVV10", "starting_structure": "a measured one from the Crystallography Open Database"}, "values": {"electron_mass_mₑ": 17, "electron_masses_by_direction_mₑ": {"at 5° from [110]": 7.0, "at 4° from [1−1−1]": 47, "at 7° from [101]": "over 50"}, "electron_density_of_states_mass_mₑ": 10, "effective_density_of_conduction_states_at_300_K_per_cm3": 8e+20, "conduction_bottom_at": "zone-boundary point k = (0, 0.5, 0)", "distance_to_the_next_conduction_band_eV": 0.0, "hole_mass_mₑ": 14, "hole_masses_by_direction_mₑ": {"at 22° from [111]": 7.7, "at 15° from [1−10]": 14, "at 2° from c": "over 50"}, "hole_density_of_states_mass_mₑ": 8.7, "effective_density_of_valence_states_at_300_K_per_cm3": 6.5e+20, "valence_top_at": "zone-boundary point k = (0.5, −0.5, 0)", "distance_to_the_next_valence_band_eV": 0.0}, "ground_state": {"method": "r²SCAN+rVV10", "program": "dft", "energy_above_hull_meV_per_atom": 298, "magnetic_order": "none"}, "notes_on_the_results": {"notes": ["Electrons, whose edge lies at the zone-boundary point k = (0, 0.5, 0): 6.96 mₑ at 5° from [110], 46.9 at 4° from [1−1−1] and 110 at 7° from [101], with a harmonic mean of 17.2. Their density-of-states mass, with all bands and valleys, is 10.1 mₑ. At the edge's own wavevector, the next band lies 0.13 eV higher. Among the states within 0.1 eV of the edge, that vertical distance falls to zero.", "Holes, whose edge lies at the zone-boundary point k = (0.5, −0.5, 0): 7.65 mₑ at 22° from [111], 14.5 at 15° from [1−10] and 69 at 2° from c, with a harmonic mean of 14.0. Their density-of-states mass, with all bands and valleys, is 8.71 mₑ. At the edge's own wavevector, the next band lies 0.10 eV lower. Among the states within 0.1 eV of the edge, that vertical distance falls to zero.", "The remaining notes are on the crystal's structure and ground state.", "Its volume ends 5% smaller than in the measured structure from which it began. The calculation leaves out thermal and zero-point expansion."], "on_the_method": {"known_error": "We have no test on crystals of molecules or on bands as narrow as its electrons' and holes', whose masses depend strongly on the functional, and whose real carriers often hop as small polarons."}}, "run_times": {"this_property": ["r²SCAN+rVV10 single point with band energies, 4 runs (72 atoms, 18 k-points): from 20 s (bands at 42 k-points) to 57 s (bands at 320 k-points) on 16 vCPUs (AMD EPYC), summing to 2.8 min.", "BoltzTraP2, band interpolation and Boltzmann transport (72 atoms, 7 bands, 272 irreducible k-points): 2 s on 4 vCPUs (Intel Xeon).", "Together these used 45 vCPU-minutes."]}}